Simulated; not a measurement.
{"formula": "CaB6", "space_group": "Pm-3m", "property": "the elastic constants, and the bulk, shear and Young's moduli", "method": {"name": "small strains, starting from the crystal as relaxed in r²SCAN+D4", "program": "our DFT code", "run_in": "r²SCAN+D4", "as_run": ["Our DFT code strained the relaxed crystal, in r²SCAN+D4."], "in_general": "The cell is strained slightly along each independent direction, its atoms are relaxed, and the elastic constants are read from the stresses, in the ground state's own method and magnetic order. The moduli are Hill's means for a dense polycrystal at 0 K. They say how a perfect crystal gives at first, and nothing of when it yields or breaks. Our DFT code, VASP or ABINIT gives the forces and stresses, and our own scripts fit the constants to them. Outside our DFT code they also relax the atoms, and they correct VASP's stress for its cutoff."}, "notes": ["Our DFT code strained the relaxed crystal, in r²SCAN+D4."], "caution": "Some of these results are doubtful; see the notes after them.", "values": {"bulk_modulus_in_GPa": 157, "shear_modulus_in_GPa": 93, "Young's_modulus_in_GPa": 234}, "structure": {"cell": {"a": 4.125}, "sites": [["Ca", "1a", 0, 0, 0], ["B", "6f", 0.2018, 0.5, 0.5]], "relaxed_in": "r²SCAN+D4", "starting_structure": "a measured one from the Crystallography Open Database"}, "notes_on_the_results": {"notes": ["Elastic constants in GPa (atoms relaxed under strains of about 2%): C₁₁ = 461, C₁₂ = 5.4, C₄₄ = 46.3.", "A polycrystal, by Hill's mean: bulk modulus 157 GPa, shear modulus 93.4 GPa, Young's modulus 234 GPa, Poisson's ratio 0.25. The crystal is so anisotropic that the mean is only a rough guide, since Reuss's and Voigt's bounds put the shear modulus between 67.9 and 119 GPa.", "A scan of these strained cells with the program dftd4 found no sharp step in D4."]}, "run_times": {"this_calculation": ["Our DFT code, r²SCAN+D4 relaxation in a fixed cell for the elastic constants, 3 runs (7 atoms, 16×16×16 k-mesh): from 10 s (3 steps) to 30 s (5 steps) on 16 vCPUs (AMD EPYC), summing to 56 s.", "dftd4, D4 dispersion coefficients under strain (7 atoms): 2 s on 4 vCPUs (Intel Xeon).", "Together these used 15 vCPU-minutes."]}}